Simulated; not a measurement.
{"formula": "KYW2O8", "space_group": "C2/c", "property": "lattice thermal conductivity", "of": {"temperature_K": 600}, "method": {"name": "the phonons' Boltzmann equation with three-phonon, four-phonon and isotope scattering, and wave-like tunnelling between branches, on forces from r²SCAN", "program": "The DFT code, phono3py 4.13 and FourPhonon 1.3, with our own scripts for the force constants", "known_error": "In our test of r²SCAN near 300 K on 7 crystals with such strongly damped phonons, it was typically a factor of 1.4 from the measured value, and mostly too low."}, "notes": ["The crystal is taken as perfectly ordered, and any mixing of its elements on one kind of site, as in a solid solution, would usually lower the conductivity, and greatly if their masses differ widely.", "The conductivity is a mean over directions, for the perfect lattice as it is at 0 K, whether or not that survives to this temperature.", "The force constants were fitted to the forces in 70 randomly displaced supercells, with Born charges found by perturbation theory with r²SCAN.", "The strongest bonds set the cubic forces' share, which says little of a loosely held atom.", "The carriers' medians are weighted by the heat that each mode carries, and that of the free path needn't be the product of the other two. These medians follow whichever modes still carry the heat, so more scattering can raise them.", "Branches are counted from the lowest at each wavevector.", "The phonons' mesh has 250 wavevectors, and a listed mode's share of the heat is that of all its equivalent wavevectors together. The modes nearest Γ also stand for the longer waves that the mesh misses, so their shares, and those of the lowest frequencies, depend on the mesh. The four-phonon rates are sampled at random, so the lifetime and share of a mode that is scattered mostly that way can be far off.", "Tunnelling between branches is in the conductivity, and is left out of the shares of the heat and of the medians.", "Wavevectors q are in the reciprocal axes of the conventional cell. After ≡ comes the shortest equivalent one.", "The values leave out spin–orbit coupling.", "The remaining notes are on the crystal's structure and ground state.", "In a wide-gap oxide of Ti, V, Nb, Ta, Mo or W, the gap in r²SCAN is typically 0 to 15% below the measured edge of absorption, by our tests."], "caution": "Some of these results are doubtful; see the notes after them.", "structure": {"cell": {"a": 10.662, "b": 10.365, "c": 7.551, "beta": 130.82}, "sites": [["K", "4e", 0, 0.2009, 0.25], ["Y", "4e", 0, 0.7722, 0.25], ["W", "8f", 0.1966, 0.5007, 0.736], ["O", "8f", 0.0236, 0.3919, 0.9707], ["O", "8f", 0.126, 0.0812, 0.6881], ["O", "8f", 0.1912, 0.4245, 0.4435], ["O", "8f", 0.2253, 0.1573, 0.126]], "relaxed_in": "r²SCAN", "starting_structure": "a calculated one from the Materials Project"}, "values": {"conductivity_W_per_m_K": 1.6, "conductivity_by_axis_W_per_m_K": {"a": 1.5, "b": 1.2, "c": 2.0}, "principal_conductivities_W_per_m_K": [1.2, 1.4, 2.1], "isotopically_pure_conductivity_W_per_m_K": 1.6, "conductivity_in_100_nm_grains_W_per_m_K": 1.5, "conductivity_by_axis_within_one_100_nm_grain_W_per_m_K": {"a": 1.4, "b": 1.1, "c": 1.9}, "frequency_below_which_heat_is_carried_in_100_nm_grains_cm-1": {"50%": 65, "90%": 622}, "percent_of_heat_by_the_lowest_three_branches_in_100_nm_grains": 56, "lattice_thermal_diffusivity_mm2_per_s": 0.55, "isochoric_heat_capacity_MJ_per_m3_K": 2.88, "heat_carriers": {"median_free_path_nm": 4.8, "median_speed_km_per_s": 2.4, "median_lifetime_ps": 2.3, "percent_of_heat_capacity_that_carries_half_the_heat": 1.2}, "frequency_below_which_heat_is_carried_cm-1": {"50%": 58, "90%": 430}, "percent_of_heat_by_frequency_cm-1": {"0 to 100": 67, "100 to 200": 10, "200 to 300": 7, "300 to 400": 5, "400 to 500": 2, "500 to 600": 0, "600 to 700": 3, "700 to 800": 3, "over 800": 4}, "percent_of_heat_by_branch": {"1": 16, "2": 25, "3": 20, "4": 3, "5": 2, "6": 1, "7 to 72": 33}, "modes_that_carry_the_most_heat": [{"branch": 3, "at": "q = (0, 1/5, 0)", "equivalent_wavevectors": 2, "frequency_cm-1": 34, "speed_km_per_s": 5.0, "lifetime_ps": 12, "percent_of_heat": 4.0}, {"branch": 2, "at": "q = (1/5, 1/5, 0)", "equivalent_wavevectors": 4, "frequency_cm-1": 29, "speed_km_per_s": 2.6, "lifetime_ps": 18, "percent_of_heat": 3.8}, {"branch": 3, "at": "q = (1/5, 0, 0)", "equivalent_wavevectors": 2, "frequency_cm-1": 42, "speed_km_per_s": 5.0, "lifetime_ps": 5.0, "percent_of_heat": 2.5}, {"branch": 2, "at": "q = (0, 1/5, 0)", "equivalent_wavevectors": 2, "frequency_cm-1": 19, "speed_km_per_s": 2.8, "lifetime_ps": 18, "percent_of_heat": 1.9}, {"branch": 3, "at": "q = (1/5, 1/5, −1/5)", "equivalent_wavevectors": 4, "frequency_cm-1": 53, "speed_km_per_s": 4.1, "lifetime_ps": 3.3, "percent_of_heat": 1.9}, {"branch": 1, "at": "q = (1/5, 1/5, 0)", "equivalent_wavevectors": 4, "frequency_cm-1": 27, "speed_km_per_s": 2.7, "lifetime_ps": 7.6, "percent_of_heat": 1.8}, {"branch": 3, "at": "q = (1/5, 1/5, 0)", "equivalent_wavevectors": 4, "frequency_cm-1": 51, "speed_km_per_s": 4.6, "lifetime_ps": 2.5, "percent_of_heat": 1.7}, {"branch": 3, "at": "q = (1/5, 0, −1/5)", "equivalent_wavevectors": 2, "frequency_cm-1": 42, "speed_km_per_s": 4.7, "lifetime_ps": 3.6, "percent_of_heat": 1.7}], "heat_capacity_weighted_anharmonic_linewidth_percent_of_frequency": 4.5, "cubic_forces_at_classical_thermal_displacements_percent_of_harmonic": 20, "four_phonon_percent_of_heat_carrying_phonons_scattering": 17, "tunnelling_percent_of_conductivity": 33}, "ground_state": {"method": "r²SCAN", "program": "dft", "energy_above_hull_meV_per_atom": 0, "magnetic_order": "none"}, "notes_on_the_results": {"notes": ["The direction of the lowest principal value lies along b.", "The conductivity would be 15% higher without four-phonon scattering, and unchanged in the relaxation-time approximation.", "Our own correction for the longest sound waves, which phono3py's mesh samples poorly, gives 9% of the conductivity.", "The grains' walls are taken to scatter every phonon. The conductivity in grains includes 0.53 W/(m K) of tunnelling, which was calculated again with the walls' scattering added to the modes' widths. The values by axis within one grain include tunnelling.", "Tunnelling isn't calculated again for the mean values without four-phonon scattering and with one isotope of each element, but is held at 0.53 W/(m K).", "By the fitted force constants, the lowest optical mode at Γ is 80 cm⁻¹, with 59% of its kinetic energy on W, 20% on Y and 12% on K; and the lowest mode of the waves that double the cell, at the zone-boundary point q = (1, 0, 0) ≡ (0, 1, 0), is 38 cm⁻¹, with 64% of its kinetic energy on W, 21% on O and 15% on Y. Under 40 cm⁻¹ the fit can be off by tens of cm⁻¹, and can hide a weak instability. A mode can be low because its atoms are heavy, so these shares needn't show which atom is held most loosely.", "At 600 K its phonons are strongly damped. Heat then also shifts their frequencies, which is left out, and can change the value by a third or more.", "A separate calculation of its harmonic spectrum, by frozen waves, found no imaginary mode at its own wavevectors.", "The remaining notes are on the crystal's structure and ground state.", "Learned potentials relaxed some other structures of this formula and put them higher, and DFT didn't calculate them, so one may still be lower."]}, "run_times": {"this_property": ["Drawing of randomly displaced supercells: 3 s on 4 vCPUs (AMD EPYC).", "r²SCAN single point, 74 runs: from 7 s (72 atoms, 4 k-points) to 27 s (120 atoms, 6 k-points) on 16 vCPUs, summing to 17 min.", "r²SCAN DFPT permittivity and Born charges with their ground state (24 atoms, 3×3×3 k-mesh, further k-points of its own for the field's response): 12 s on 16 vCPUs (AMD EPYC).", "phono3py and FourPhonon, phonon Boltzmann transport with three-phonon scattering and randomly sampled four-phonon processes, after a fit of force constants to given forces (24 atoms, 250 three-phonon q-points): 10 min on 16 vCPUs (Intel Xeon).", "Together these used 7.2 vCPU-hours."]}}